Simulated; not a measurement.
{"formula": "TaOF3", "space_group": "Cmcm", "property": "large polarons", "method": {"name": "r²SCAN+rVV10, by Fröhlich's model and Feynman's solution of it, from the band masses, the Born charges and the vibrations at Γ, with the response to a field in r²SCAN", "program": "dft", "known_error": "In our tests on six simple semiconductors and halides, the electrons' coupling lay within 20% of the value that follows from measurements in five (listed by Devreese, arXiv:cond-mat/0004497) and was half of it in CuCl (whose measured phonon we took from memory), and holes, edges of d or f bands and compounds of Pb, Bi or Po weren't tested."}, "notes": ["Spin–orbit coupling is left out. Where an edge is made of the levels of Ta, other than s levels, it can change that carrier's mass severalfold, and the other values change with the mass.", "Masses are in electron masses, at the polar phonons' energy from each band edge, and α is the Fröhlich coupling. The model leaves out short-range forces, which can trap a carrier whatever its α.", "Here k is in the reciprocal vectors of the cell that is given.", "The remaining notes are on the crystal's structure and ground state.", "In a wide-gap oxide of Ti, V, Nb, Ta, Mo or W, the gap in r²SCAN+rVV10 is typically 0 to 15% below the measured edge of absorption, by our tests."], "structure": {"cell": {"a": 8.191, "b": 5.57, "c": 5.6}, "sites": [["Ta", "4c", 0, 0.2239, 0.25], ["O", "4a", 0, 0, 0], ["F", "4b", 0, 0.5, 0], ["F", "8g", 0.2245, 0.2899, 0.25]], "relaxed_in": "r²SCAN+rVV10", "starting_structure": "a calculated one from the Open Quantum Materials Database"}, "values": {"electron_frohlich_coupling": 3.83, "electron_polaron_binding_meV": 240, "electron_polaron_mass_m_e": null, "hole_frohlich_coupling": 5.65, "hole_polaron_binding_meV": null, "hole_polaron_mass_m_e": null, "mean_longitudinal_polar_phonon_meV": 61}, "ground_state": {"method": "r²SCAN+rVV10", "program": "dft", "energy_above_hull_meV_per_atom": 0, "magnetic_order": "none"}, "notes_on_the_results": {"notes": ["ε∞ is 3.10 and ε₀ is 21.2, and 1/ε∞ − 1/ε₀, as a mean over directions, is 0.263. The longitudinal polar modes that screen most lie between 20 and 125 meV. One mean stands for them only roughly.", "Electrons, at the zone-boundary point k = (1, 0, 0): the conductivity mass is 0.67, and α uses ⟨√m⟩² = 0.88. Summed over the polar modes, α is 3.83, and with a mean phonon of 59 meV the length √(ħ/2mω) is 8.6 Å. The polaron is bound by 240 meV, and its mass is 3.4. With the band's anisotropy, the coupling is taken to add to the polaron's mass as α = 5.51 would in a round band. By direction and band, the masses run from about 0.34 to 8.7 or more, so one mass stands for them only roughly. The polaron's mass counts as no value, since at so strong a coupling it rises steeply with any error in α, and the carrier may trap itself. At 0.77 Å⁻¹ from this edge the band is still within 0.04 eV of it, where even the heaviest fitted mass would put it 0.26 eV away. So the band is flatter along that way than the model takes it to be, or has another valley there, and these carriers' values are rough.", "Holes, at the zone-boundary point k = (1, 0, 0): the conductivity mass is 1.3, and α uses ⟨√m⟩² = 1.9. Summed over the polar modes, α is 5.65, and with a mean phonon of 59 meV the length √(ħ/2mω) is 5.8 Å. The polaron is bound by 372 meV, and its mass is 48. With the band's anisotropy, the coupling is taken to add to the polaron's mass as α = 8.25 would in a round band. By direction and band, the masses run from about 0.54 to 13 or more, so one mass stands for them only roughly. The polaron's binding and mass count as no value, since so strongly coupled a carrier may well trap itself and hop, which a large polaron's model doesn't describe. At 0.77 Å⁻¹ from this edge the band is still within 0.05 eV of it, where even the heaviest fitted mass would put it 0.17 eV away. So the band is flatter along that way than the model takes it to be, or has another valley there, and these carriers' values are rough."]}, "run_times": {"this_property": ["r²SCAN+rVV10 finite-difference Γ-point phonons with their ground state (10 atoms, 72 k-points): 20 s on 16 vCPUs (AMD EPYC).", "r²SCAN DFPT permittivity and Born charges with their ground state (10 atoms, 72 k-points, further k-points of its own for the field's response): 10 s on 16 vCPUs (AMD EPYC).", "r²SCAN+rVV10 single point with band energies (10 atoms, 72 k-points, bands at 56 k-points): 9 s on 4 vCPUs (AMD EPYC).", "Together these used 8.6 vCPU-minutes."]}}